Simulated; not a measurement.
{"formula": "TlIrCl6", "space_group": "R-3m", "property": "electric field gradients and quadrupole couplings", "method": {"name": "r²SCAN+rVV10", "program": "dft", "known_error": "These runs use's own PAW data, which differ from the ground state's."}, "notes": ["The gradients are for atoms at rest. Vzz is the tensor's principal value of largest size. A coupling is the size of eQVzz/h, for the isotope's tabulated quadrupole moment Q (Stone, IAEA, INDC(NDS)-0833, 2021).", "Spin–orbit coupling is left out, which can move the gradients at and beside Tl and Ir. In our tests it moved some heavy elements' by next to nothing, and Bi's in Bi₂Se₃ by over half.", "We haven't compared a gradient at Tl with measurement, so the known error doesn't cover it."], "caution": "The crystal's structure or ground state is in some doubt; see the notes after the results.", "structure": {"cell": {"a": 11.065, "c": 6.778}, "sites": [["Tl", "3a", 0, 0, 0], ["Ir", "3b", 0, 0, 0.5], ["Cl", "18h", 0.096, 0.904, 0.7113]], "relaxed_in": "r²SCAN+rVV10", "starting_structure": "a calculated one, made by putting other elements into a structure from the Materials Project or the Crystallography Open Database and relaxing it with the learned potential PET-OMat"}, "values": {"sites": {"Tl": {"Vzz_1e21_V_per_m2": -15.2, "asymmetry": 0.0}, "Ir": {"Vzz_1e21_V_per_m2": 15.7, "asymmetry": 0.0, "Vzz_axis": "along c", "isotope": "191Ir", "quadrupole_coupling_size_MHz": 310, "highest_NQR_line_MHz": 155}, "Cl": {"Vzz_1e21_V_per_m2": -19.4, "asymmetry": 0.59, "isotope": "35Cl", "quadrupole_coupling_size_MHz": 38.2, "highest_NQR_line_MHz": 20.2}}}, "ground_state": {"method": "r²SCAN+rVV10", "program": "dft", "energy_above_hull_meV_per_atom": 113, "magnetic_order": "none"}, "notes_on_the_results": {"notes": ["By Löwdin's projections in the DFT code, Ir's d orbitals hold 7.60 electrons, and dxy + dx²−y² − (dxz + dyz)/2 − dz² is +0.22, with z along the axis of Vzz. These counts move charge from anions to cations, so they compare only between sites with like neighbours, and to about 0.03 electron. A positive imbalance makes Vzz more positive, but uneven p orbitals, which aren't counted, often outweigh it.", "The gradient at Ir is less sure than the known error says.", "The remaining notes are on the crystal's structure and ground state.", "The crystal lies 113 meV per atom above another structure of this formula, one built by analogy with a form of InIrCl₆, in space group C2.", "In our tests on compounds of Rh, Ir, Pd, Pt or Au with oxygen or a halogen, so narrow a gap in r²SCAN+rVV10 was typically 45 to 65% narrower than HSE06's, which may itself be too wide."]}, "run_times": {"this_property": ["r²SCAN+rVV10 single point with electric field gradients (8 atoms, 6×6×6 k-mesh): 27 s on 4 vCPUs (Intel Xeon).", "r²SCAN+rVV10 single point (8 atoms, 6×6×6 k-mesh): 22 s on 4 vCPUs (Intel Xeon).", "Together these used 3.3 vCPU-minutes."]}}